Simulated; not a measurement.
{"formula": "MgV4O8", "space_group": "C2", "property": "effective masses", "method": {"name": "r²SCAN+U without spin–orbit coupling or phonons, as the bare bands' conductivity masses, averaged over each edge's carriers at 300 K", "program": "The DFT code and BoltzTraP2 26.3.1"}, "notes": ["A carrier's mass is the harmonic mean over directions.", "The distance to the next band is the least at one k-point, among the states within 0.1 eV of the edge.", "The moments are held in their order, which a real crystal may have lost at 300 K. Another order, even of nearly the same energy, can halve or double a heavy mass.", "These masses can depend strongly on the U, and with the same U two codes differed by a quarter in one of our tests. Real carriers in such a crystal may hop as small polarons, which are left out.", "The remaining notes are on the crystal's structure and ground state.", "The crystal's structure is within 0.1 Å of space group Imm2.", "In our tests on oxides, the gap in r²SCAN with a U missed measured ones by 0.5 eV on average, and was about as often too wide as too narrow.", "r²SCAN+U can choose the wrong magnetic order, or give one to a crystal that really has none.", "With a U, an order of the d orbitals can distort a crystal far more than it really does."], "caution": "Some of these results are doubtful; see the notes after them.", "values": {"electron_mass_mₑ": 5.2, "electron_masses_by_direction_mₑ": {"along b": 3.2, "at 4° from a": 4.1, "at 4° from the normal to the ab plane": 48}, "electron_density_of_states_mass_mₑ": 5.7, "effective_density_of_conduction_states_at_300_K_per_cm3": 3.4e+20, "distance_to_the_next_conduction_band_of_its_spin_eV": 0.02, "hole_mass_mₑ": 27, "hole_masses_by_direction_mₑ": {"at 17° from the normal to the ab plane": 20, "along b": 25, "at 17° from a": 46}, "hole_density_of_states_mass_mₑ": 20, "effective_density_of_valence_states_at_300_K_per_cm3": 2.2e+21, "distance_to_the_next_valence_band_of_its_spin_eV": 0.31}, "structure": {"cell": {"a": 8.502, "b": 7.995, "c": 5.974, "beta": 134.23}, "sites": [["Mg", "2a", 0, 0, 0], ["V", "4c", 0.0001, 0.6096, 0.7513], ["V", "4c", 0.2424, 0.8826, 0.7447], ["O", "4c", 0.0023, 0.8635, 0.7278], ["O", "4c", 0.0034, 0.3893, 0.2258], ["O", "4c", 0.2076, 0.6189, 0.2069], ["O", "4c", 0.222, 0.631, 0.7202]], "relaxed_in": "r²SCAN+U (U = 1 eV on V)", "starting_structure": "a calculated one from the Materials Project"}, "ground_state": {"method": "r²SCAN+U", "program": "dft", "energy_above_hull_meV_per_atom": 83, "magnetic_order": "antiferromagnetic"}, "notes_on_the_results": {"notes": ["The gap of these bands, 0.74 eV, is well under HSE06's, 1.95, but HSE06 can overstate the gaps of such compounds, so either may be the nearer.", "The magnetic cell is twice as large as the crystal's primitive cell. That folds the bands, so the next band can be the same one, brought from another wavevector.", "The remaining notes are on the crystal's structure and ground state.", "The crystal's relaxation began in space group Imm2 with 13 atoms in the primitive cell, and didn't keep that symmetry.", "Another structure of this formula, one from the Materials Project in space group C2/m, lies 16 meV per atom below the crystal."], "on_the_method": {"known_error": "We have no test on magnets or on bands as narrow as its electrons' and holes', whose masses depend strongly on the functional and the U, and whose real carriers often hop as small polarons."}}, "run_times": {"this_property": ["r²SCAN+U single point with band energies, 5 runs (26 atoms, 180 k-points, spin-polarised): from 21 s (bands at 1 k-point) to 2.2 min (bands at 320 k-points) on 16 vCPUs (AMD EPYC), summing to 7.2 min.", "BoltzTraP2, band interpolation and Boltzmann transport (26 atoms, 16 bands, 249 irreducible k-points): 6 s on 4 vCPUs (Intel Xeon).", "Together these used 1.9 vCPU-hours."]}}